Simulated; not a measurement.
{"formula": "RaSr4Se5", "space_group": "C2/m", "property": "electric field gradients and quadrupole couplings", "method": {"name": "r²SCAN+rVV10", "program": "our DFT code", "known_error": "In our tests on 74 crystals, 83 quadrupole couplings of various elements lay typically 10% from the measured ones, and within 25% four times in five, though small ones can be far off."}, "notes": ["The gradients are for atoms at rest. Vzz is the tensor's principal value of largest size. A coupling is the size of eQVzz/h, for the isotope's tabulated quadrupole moment Q (Stone, IAEA, INDC(NDS)-0833, 2021). A site's number counts its element's sites in the structure's order.", "We haven't compared a gradient at Ra with measurement, so the known error doesn't cover it.", "The values leave out spin–orbit coupling.", "The remaining notes are on the crystal's structure and ground state.", "Nearly all the compounds of Ra from which the hull is built are copies of like elements' compounds, so a missing competing phase is likelier than usual.", "The gap in r²SCAN+rVV10 is typically 20 to 30% too narrow, by our tests.", "With spin–orbit coupling a gap in r²SCAN+rVV10 is usually too narrow, so it needn't be nearer the real one than the gap without."], "structure": {"cell": {"a": 14.921, "b": 4.488, "c": 11.04, "beta": 119.52}, "sites": [["Ra", "2a", 0, 0, 0], ["Sr", "4i", 0.2007, 0, 0.7943], ["Sr", "4i", 0.402, 0, 0.5986], ["Se", "2c", 0, 0, 0.5], ["Se", "4i", 0.2043, 0, 0.3113], ["Se", "4i", 0.3921, 0, 0.108]], "relaxed_in": "r²SCAN+rVV10", "starting_structure": "a guess, made by putting other elements into another crystal's structure, with its cell estimated from like compounds, by learned potentials and a fit to DFT's volumes"}, "values": {"sites": {"Ra": {"Vzz_1e21_V_per_m2": 7.82, "asymmetry": 0.44}, "Sr1": {"Vzz_1e21_V_per_m2": 1.61, "asymmetry": 0.33, "Vzz_axis": "at 79° to its shortest bond (to Se)", "isotope": "87Sr", "quadrupole_coupling_size_MHz": 11.9, "highest_NQR_line_MHz": 1.96}, "Sr2": {"Vzz_1e21_V_per_m2": -1.08, "asymmetry": 0.48, "Vzz_axis": "at 20° to its shortest bond (to Se)", "isotope": "87Sr", "quadrupole_coupling_size_MHz": 7.94, "highest_NQR_line_MHz": 1.3}, "Se1": {"Vzz_1e21_V_per_m2": 0.21, "asymmetry": 0.3}, "Se2": {"Vzz_1e21_V_per_m2": -2.99, "asymmetry": 0.44}, "Se3": {"Vzz_1e21_V_per_m2": 3.28, "asymmetry": 0.39}}}, "ground_state": {"method": "r²SCAN+rVV10", "program": "our DFT code", "energy_above_hull_meV_per_atom": 22, "magnetic_order": "none"}, "repeats": [{"of": "a calculation of field gradients", "report": ["Electric field gradients at Sr, by VASP in r²SCAN+rVV10, for the crystal at rest. Vzz is the tensor's principal value of largest size, in 10²¹ V/m², and η its asymmetry. C_Q is the size of eQVzz/h, for ⁸⁷Sr, which has spin 9/2 and Q = +305 mb. Every atom is held where it was in our DFT code's calculation of the field gradients.", "Sr1: Vzz = +1.70 at 80° to its shortest bond (to Se) and η = 0.33, so ⁸⁷Sr has C_Q = 12.5 MHz and its highest NQR line at 2.07 MHz.", "Sr2: Vzz = −1.14 at 20° to its shortest bond (to Se) and η = 0.46, so ⁸⁷Sr has C_Q = 8.37 MHz and its highest NQR line at 1.37 MHz.", "Of these sites Sr1 counts, since its gradient is the largest.", "Vzz at other sites: Ra +7.45, Se1 +0.20, Se2 −3.00, Se3 +3.29.", "In our tests in r²SCAN, gradients of over 10²¹ V/m² differed between the two codes by 2.5% in the median, and by 14% or more at one site in ten.", "The number of sites follows from the structure, which the repeat holds, so it isn't checked."]}], "run_times": {"this_property": ["Our DFT code, r²SCAN+rVV10 single point with electric field gradients (10 atoms, 120 k-points): 14 s on 16 vCPUs (Intel Xeon)."]}}